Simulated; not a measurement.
{"formula": "Na2WTe4O12", "space_group": "C2/c", "property": "lattice thermal conductivity", "of": {"temperature_K": 600}, "method": {"name": "the phonons' Boltzmann equation with three-phonon, four-phonon and isotope scattering, and wave-like tunnelling between branches, on forces from r²SCAN", "program": "The DFT code, phono3py 4.13 and FourPhonon 1.3, with our own scripts for the force constants", "known_error": "In our tests near 300 K, some in PBEsol, crystals that were too anharmonic for this method or had imaginary modes came out at 0.3 to 4 times the measured value."}, "notes": ["An element's sites are numbered in the order in which the structure lists them.", "Wavevectors q are in the reciprocal axes of the conventional cell.", "The values leave out spin–orbit coupling.", "The remaining notes are on the crystal's structure and ground state.", "In a wide-gap oxide of Ti, V, Nb, Ta, Mo or W, the gap in r²SCAN is typically 0 to 15% below the measured edge of absorption, by our tests."], "caution": "Some of these results are doubtful; see the notes after them.", "structure": {"cell": {"a": 17.386, "b": 5.754, "c": 11.294, "beta": 104.73}, "sites": [["Na", "8f", 0.2117, 0.2347, 0.2661], ["W", "4e", 0, 0.3378, 0.25], ["Te", "8f", 0.0954, 0.2146, 0.5971], ["Te", "8f", 0.1561, 0.3234, 0.936], ["O", "8f", 0.0134, 0.3777, 0.6361], ["O", "8f", 0.0246, 0.1437, 0.1442], ["O", "8f", 0.1092, 0.398, 0.339], ["O", "8f", 0.1596, 0.1484, 0.7533], ["O", "8f", 0.1628, 0.4876, 0.5899], ["O", "8f", 0.2431, 0.0741, 0.0731]], "relaxed_in": "r²SCAN", "starting_structure": "a measured one from the Crystallography Open Database"}, "values": {"conductivity_W_per_m_K": null}, "ground_state": {"method": "r²SCAN", "program": "dft", "energy_above_hull_meV_per_atom": 0, "magnetic_order": "none"}, "notes_on_the_results": {"notes": ["The conductivity isn't settled, since at 600 K the calculated widths of its phonons are on average 8.9% of their frequencies, and we trust this perturbation theory only up to 8%. The fitted force constants give no imaginary phonon.", "The solution itself came to 1.00 W/(m K), as a mean over directions. That and the figures below may be far off, and count as no values. In our tests, crystals that were too anharmonic mostly came out at 0.4 to 0.9 times their measured conductivities, but CuI at 4 times. The force constants were fitted to the forces in 70 randomly displaced supercells, with Born charges found by perturbation theory with r²SCAN.", "By direction, the solution came to 1.10 W/(m K) along a, 0.84 along b and 1.04 along c, and its principal values are 0.84, 1.01 and 1.16. The lowest lies along b.", "The heat capacity is 2.68 MJ/(m³ K). In displacements as large as classical thermal motion's, the cubic forces are 22% of the harmonic ones. The strongest bonds set that figure, which says little of a loosely held atom. Over all the modes, most of which carry little heat, the phonons' widths are on average 8.9% of their frequencies. Four-phonon collisions make 23% of the scattering of those that carry the heat.", "Half of the heat is carried by phonons below 37 cm⁻¹, and nine tenths below 491, in a spectrum that reaches 921 and whose widest gap runs from 849 to 911. Half is carried by free paths of over 3.4 nm, in modes that hold 0.81% of the heat capacity. Half is carried by phonons that are faster than 1.8 km/s, and half by those that live longer than 1.9 ps. These medians follow whichever modes still carry the heat, so more scattering can raise them.", "By frequency, in steps of 100 cm⁻¹ from zero, the shares of the heat are 72, 8, 6, 3, 0, 1, 3 and 4%, with 2% above 800. By branch, counted from the lowest at each wavevector, the first 6 carry 21, 24, 14, 2, 3 and 2%, and the other 108 together 34%.", "These are the 8 modes with the largest shares of the heat on this mesh of 126 wavevectors, each with its number of equivalent wavevectors, its frequency, speed and lifetime, and their joint share: branch 3 at q = (1/3, 0, 0), ×2, 27 cm⁻¹, 3.9 km/s, 4.8 ps, 3.4%; branch 2 at q = (1/3, 1/7, 0), ×4, 22 cm⁻¹, 2.4 km/s, 5.0 ps, 3.0%; branch 2 at q = (1/3, 0, 0), ×2, 15 cm⁻¹, 2.3 km/s, 9.9 ps, 2.4%; branch 1 at q = (1/3, 1/7, 0), ×4, 18 cm⁻¹, 2.0 km/s, 5.8 ps, 2.4%; branch 1 at q = (1/3, 0, 0), ×2, 14 cm⁻¹, 2.2 km/s, 11 ps, 2.4%; branch 2 at q = (0, 0, 1/3), ×2, 19 cm⁻¹, 1.7 km/s, 9.5 ps, 2.2%; branch 1 at q = (0, 1/7, 1/3), ×4, 22 cm⁻¹, 2.2 km/s, 3.6 ps, 2.2%; branch 3 at q = (0, 1/7, 0), ×2, 26 cm⁻¹, 2.9 km/s, 3.8 ps, 2.1%. The modes nearest Γ also stand for the longer waves that the mesh misses, so their shares, and those of the lowest frequencies, depend on the mesh. The four-phonon rates are sampled at random, so the lifetime and share of a mode that is scattered mostly that way can be far off.", "It would be 11% higher without four-phonon scattering, the same with one isotope of each element, and the same by relaxation times, which treat every collision as resisting the flow. Tunnelling between modes gives 66% of it, or 0.66 W/(m K), which is left out of the shares of the heat above. Our own correction for the longest sound waves, which phono3py's mesh samples poorly, gives 5% of the conductivity. In grains of 100 nm, whose walls scatter every phonon, it is 0.98 W/(m K), or 98% as much. That includes 0.66 W/(m K) of tunnelling, which was calculated again with the walls' scattering added to the modes' widths. Of the heat in those grains, tunnelling aside, half is carried below 40 cm⁻¹ and nine tenths below 565, and the lowest three branches carry 57%. With tunnelling, the conductivity within such a grain is 1.07 W/(m K) along a, 0.82 along b and 1.02 along c. Tunnelling isn't calculated again for the mean values without four-phonon scattering and with one isotope of each element, but is held at 0.66 W/(m K).", "By the fitted force constants, the lowest optical mode at Γ is 44 cm⁻¹, with 39% of its kinetic energy on W, 30% on Te (25% on Te1) and 27% on O (15% on O2); and the lowest mode of the waves that double the cell, at q = (0, 0, 1/2), is 23 cm⁻¹, with 50% of its kinetic energy on Te (30% on Te1 and 20% on Te2), 25% on W and 21% on O. Under 40 cm⁻¹ the fit can be off by tens of cm⁻¹, and can hide a weak instability. A mode can be low because its atoms are heavy, so these shares needn't show which atom is held most loosely.", "At 600 K its phonons are strongly damped. Heat then also shifts their frequencies, which is left out, and can change the value by a third or more.", "A separate calculation of its harmonic spectrum, by frozen waves, found no imaginary mode at its own wavevectors."]}, "run_times": {"this_property": ["Drawing of randomly displaced supercells: 4 s on 4 vCPUs (AMD EPYC).", "r²SCAN single point, 72 runs: from 6 s (114 atoms, 2 k-points) to 97 s (190 atoms, 4 k-points) on 16 vCPUs, summing to 35 min.", "r²SCAN single point, 2 runs (114 atoms, 1 k-point): 33 to 34 s each on 4 vCPUs (Intel Xeon).", "r²SCAN DFPT permittivity and Born charges with their ground state (38 atoms, 25 k-points, further k-points of its own for the field's response): 20 s on 16 vCPUs (AMD EPYC).", "phono3py and FourPhonon, phonon Boltzmann transport with three-phonon scattering and randomly sampled four-phonon processes, after a fit of force constants to given forces (38 atoms, 126 three-phonon q-points): 13 min on 16 vCPUs (Intel Xeon).", "Together these used 13 vCPU-hours."]}}